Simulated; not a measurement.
{"formula": "LiTl2CdBr5", "space_group": "Cmc2_1", "property": "Bader charges", "method": {"name": "r²SCAN+rVV10, with Bader's analysis of the density", "program": "our DFT code", "known_error": "In our tests on over 100 crystals, our DFT code's and VASP's mean charges of an element differed by 0.01 e in the median, and by about 0.3 e at most, in perchlorates, where our DFT code's match a calculation with all the electrons."}, "notes": ["Sites are numbered by element in the order of the structure's list, and are given only where an element's atoms differ by 0.05 e or more.", "A Bader charge is not an oxidation state: in a salt it's usually smaller, and in an alloy it also counts how the atoms share the space.", "Our own script averages the atoms' charges, and gives any maximum of the density on a bond between two like atoms of a non-metal or metalloid to those atoms.", "The values leave out spin–orbit coupling.", "The remaining notes are on the crystal's structure and ground state.", "Without spin–orbit coupling, the gap in r²SCAN+rVV10 of a halide of Tl or Pb is typically about 10% too narrow."], "structure": {"cell": {"a": 4.197, "b": 18.749, "c": 13.502}, "sites": [["Li", "4a", 0, 0.0577, 0], ["Tl", "4a", 0, 0.3707, 0.1313], ["Tl", "4a", 0, 0.3934, 0.7594], ["Cd", "4a", 0, 0.2926, 0.4228], ["Br", "4a", 0, 0.0034, 0.6599], ["Br", "4a", 0, 0.148, 0.4411], ["Br", "4a", 0, 0.1901, 0.0637], ["Br", "4a", 0, 0.2157, 0.7856], ["Br", "4a", 0, 0.4411, 0.3995]], "relaxed_in": "r²SCAN+rVV10", "starting_structure": "a calculated one from the Alexandria database"}, "values": {"mean_charges_e": {"Li": 0.89, "Tl": 0.69, "Cd": 1.09, "Br": -0.67}, "charges_of_unlike_sites_e": {"Br1": -0.72, "Br2": -0.62, "Br3": -0.67, "Br4": -0.6, "Br5": -0.75}, "mean_basin_volumes_Å3": {"Li": 3.8, "Tl": 30.7, "Cd": 17.4, "Br": 36.6}}, "ground_state": {"method": "r²SCAN+rVV10", "program": "our DFT code", "energy_above_hull_meV_per_atom": 18, "magnetic_order": "none"}, "run_times": {"this_property": ["Our DFT code, r²SCAN+rVV10 single point with Bader charges (18 atoms, 80 k-points): 28 s on 16 vCPUs (Intel Xeon)."]}}